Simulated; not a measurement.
{"formula": "CsYMgI6", "space_group": "P312", "property": "refractive index and optical absorption", "method": {"name": "r²SCAN+rVV10 by independent particles, moved to HSE06's gap, without excitons, local fields, phonons or spin–orbit coupling", "program": "dft", "known_error": "In our tests on 54 crystals with direct gaps over 1.2 eV, it missed the refractive index measured below the gap by 3% on average, while Abbe numbers were about a quarter too high, and absorption near the edge was often only half the measured."}, "notes": ["If p, d or f levels of I form a band edge, spin–orbit coupling mixes them, which can shrink the spread between polarisations.", "The onsets rest on HSE06's gap, which is too narrow in such halides, and leave out excitons, which lower a real edge and so take back part of that error. In our tests on five, that gap lay from 1.5 eV under the measured edge of absorption to 0.3 above it.", "The remaining notes are on the crystal's structure and ground state.", "The gap of a halide in r²SCAN+rVV10 is typically 25 to 35% too narrow, by our tests.", "With spin–orbit coupling a gap in r²SCAN+rVV10 is usually too narrow, so it needn't be nearer the real one than the gap without."], "caution": "Some of these results are doubtful; see the notes after them.", "structure": {"cell": {"a": 7.609, "c": 8.582}, "sites": [["Cs", "1a", 0, 0, 0], ["Y", "1d", "1/3", "2/3", 0.5], ["Mg", "1f", "2/3", "1/3", 0.5], ["I", "6l", 0.3681, 0.0097, 0.2999]], "relaxed_in": "r²SCAN+rVV10", "starting_structure": "a calculated one from the Alexandria database"}, "values": {"refractive_index_at_long_wavelengths": 1.87, "electronic_permittivity": 3.5, "refractive_index_at_589_nm": 1.93, "refractive_index_at_589_nm_by_polarisation": {"across c": 1.94, "along c": 1.91}, "birefringence_at_long_wavelengths": 0.023, "birefringence_at_589_nm": 0.031, "abbe_number": 20, "onset_of_direct_absorption_at_1_per_μm_eV": 4.22, "onset_above_band_gap_eV": 0.02, "onset_of_direct_absorption_at_10_per_μm_eV": 4.36, "direct_absorption_at_589_nm_per_μm": 0, "efficiency_of_an_ideal_solar_cell_0.5_μm_thick_by_direct_absorption_percent": 0.0}, "ground_state": {"method": "r²SCAN+rVV10", "program": "dft", "energy_above_hull_meV_per_atom": 48, "magnetic_order": "none"}, "notes_on_the_results": {"notes": ["Every transition is moved up by 0.57 eV, which makes the least direct gap 4.20 eV, as in HSE06. That is also its band gap.", "The transition across r²SCAN+rVV10's least direct gap, at Γ, is allowed: its Kane energy 2|p|²/m is 1.04 eV, as a mean over polarisations (1.6 across c and 0.00 along c). That is summed over the 2 transitions within about 0.03 eV of the lowest.", "Some polarisation reaches 1 per μm at 4.21 eV, and at 4.36 eV all of them do, a spread of 0.16 eV. By axis, it is first reached at 4.21 eV across c and 4.36 eV along c.", "Up to 11 eV, the mean ε₂, smoothed by 0.1 eV, has peaks of 3.5 at 4.8 eV and 6.0 at 7.8 eV.", "Spin–orbit coupling, which is left out, narrows the least direct gap by 0.37 eV, and may move the onsets by as much."]}, "run_times": {"this_property": ["HSE06 single point with band energies (9 atoms, 3×3×3 k-mesh, bands at 7 k-points): 85 s on 16 vCPUs (Intel Xeon).", "r²SCAN+rVV10 single point with independent-particle optics (9 atoms, 4×4×4 k-mesh, 142 bands, k·p interpolation between the k-points): 1.8 min on 4 vCPUs (Intel Xeon).", "r²SCAN+rVV10 single point with independent-particle optics (9 atoms, 4×4×4 k-mesh, 1 k-point for the optics, 37 empty bands): 59 s on 4 vCPUs (Intel Xeon).", "Together these used 34 vCPU-minutes."]}}